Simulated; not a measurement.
{"subject": "A step of wet etching: the B–N bond of B(OH)₂–NHSiH₃, attacked in water by OH⁻, with 3 further water molecules", "context": "The cluster is a free molecule that stands for one site of SiBN, with no lattice to hold it. The etchant is met in TMAH, KOH and ammonia baths. Clusters and etchants are crossed systematically, so this needn't be a workable etch, and one step's rate isn't a film's etch rate.", "cluster_smiles": "O[B:1](O)[NH:2][SiH3]", "etchant_smiles": "[OH-:3]", "numbered_atoms": "1 is the centre, 2 leaves it, and 3 or an atom like it attacks. Protons on N, O, S and halogens are free to move, so the names are of the starting forms.", "total_charge": -1, "method": {"search": "A learned potential (OrbMol-v2), with a correction for the solvent that we fitted to DFT, searched at random for the complexes, intermediates and saddles, with protons passing directly or by way of the other molecules. It kept only paths on which the named etchant breaks the named bond, though a water may bind the centre too, and which leave the cluster's other bonds whole. So an attack by another of the molecules, on another bond or on a capping group may be faster. Most of that search ran on a quicker network that we taught to copy the potential, which then refined the lowest. All structures are closed shells, so no path by way of radicals, or of the solid's own electrons and holes, was searched.", "structures_and_vibrations": "B3LYP-D4 in PySCF, in a C-PCM continuum of water with SMD's radii (but at least 2 Å for metals), then converged the lowest candidates, followed each saddle downhill to both its ends by relaxations in short steps, and gave the vibrations, by differences of its forces. Its basis is def2-SVP on H to F, and def2-TZVP on heavier atoms without the main groups' f functions, with diffuse functions on N, chalcogens and halogens. Every structure, vibration and energy here is from DFT or beyond. ", "energies": "Final energies are single points by PySCF, in the def2-TZVPD basis with density fitting, in SMD's continuum of water at 25 °C, with SMD18's radii for Br and I and at least 2 Å for each metal. Elements past Kr have def2's scalar-relativistic core potentials, and there is no other relativity, no spin–orbit coupling and no counterpoise correction. The second continuum is C-PCM, with 1.2 times the van der Waals radii (1.32 Å for H, and at least 2.4 Å for metals) and no surface tensions. The values in a vacuum are on the same structures. There most ions with two or more negative charges don't bind their last electrons, which only the basis holds in. CCSD(T) is a composite estimate of its basis limit in a vacuum, with ωB97M-V's solvation energy added: Hartree–Fock in quadruple zeta, MP2's correlation extrapolated from triple and quadruple zeta (both by PySCF), and Psi4's DLPNO-CCSD(T) less its local MP2 in triple zeta, with its normal cut-offs, but for a tight one on pairs and looser ones on triples. The bases are jun-cc-pV(n+d)Z for H, B to F and Al to Cl, cc-pwCVnZ for the d block, and aug-cc-pwCVnZ less its highest diffuse shell for the heavier p block, with core potentials from Cu on. The d block's outer cores and the heavier p block's d shells are correlated, and other cores are frozen. On 14 small reactions of ours, the local approximation was 0.014 eV (0.6% of their mean size) from canonical CCSD(T) on average, and at most 0.04 eV (3%), and bound every complex a little too weakly.", "charges_and_bond_orders": "Charges, Wiberg's bond orders (both in intrinsic atomic orbitals) and frontier levels are ωB97M-V's in SMD. Atoms are numbered by their lines in that point's own structure, and angles are in degrees.", "free_energies": "A free energy adds to each method's energy the zero-point and thermal terms of a rigid rotor and harmonic oscillator, with Grimme's free-rotor entropy for soft modes, at 1 mol/L. Each state is the lowest arrangement that was found for it, with no symmetry number or entropy of conformers, so values are for one bond. Changes of conformer and of hydrogen bonds, the moves of protons away from an intermediate's centre or within the reactants' and products' complexes, and a metal's uptake of water are all taken to be fast.", "barriers_and_rates": "The barrier is the largest rise in free energy along the path, from the separate reactants, their complex, or any intermediate that is reached before that rise's top. B3LYP-D4, with estimated thermal terms, judges which minima off the path are so reached. But where such a minimum seemed deep enough to raise the barrier, and its way in lay within about 30 kJ/mol of that top, ωB97M-V at 25 °C settles it for all methods. Every method's barrier is along the path that is lowest by ωB97M-V, which needn't be its own lowest. Rates are Eyring's, with no tunnelling or recrossing. The continuum is that of pure water at 25 °C at every temperature, which is a rough stand-in for a hot or concentrated bath, and its own entropy is counted in the energy. Bringing molecules together costs a gas's entropy here, so a barrier from the separate reactants probably grows too fast with temperature, by roughly 15 kJ/mol in 100 K, and these rates give no reliable activation energy."}, "known_errors": "These calculations missed their check against measurements, in every method. On 31 measured rates of molecules in water, ωB97M-V's barriers are 13 kJ/mol (17%) off on average, which is over a hundredfold in rate. It orders 49 of 53 clearly different pairs of molecules' rates rightly, but its differences are about as far off as the measured ones are large. Against 19 etch rates of Si, Ge and their compounds, each taken as one site's barrier, it's 27 kJ/mol (30%) off, and orders only 16 of 21 clear pairs rightly, so it doesn't predict selectivities. Its 22 activation energies are 30 kJ/mol (51%) too low on average. No molecule tested an oxidation, fluoride's attack on Si, or any bond of Si or Ge but Si–O, and nothing tested HfO₂, ZrO₂, a low-k film or any III–V compound but AlN. Water's own path also runs in such a bath, so a barrier above water's doesn't mean that this etchant slows the step. In our own tests, three new searches in place of the one, with an earlier and less thorough way of following them up, moved 102 barriers by 4 kJ/mol (6%) on average, 13 of them by over 10, and by at most 26. Converging and vibrating the structures again in a triple-zeta basis on every atom moved 21 smaller cases' barriers by 1.2 kJ/mol (1.4%) on average, and by at most 4. The forces leave out the grid's response. Adding it, on a finer grid, moved 34 structures' free energies by 0.3 kJ/mol on average (0.4% of a typical barrier), and by at most 3.", "separate_reactants": {"about": "The zero of every level is the cluster alone at 1 mol/L, and the etchant together with its waters at 1 mol/L, each in the continuum.", "cluster": {"centre": "B2", "centre's_charge": 0.92, "centre's_neighbours": [{"atoms": "B2–N4", "group": "NH(Si), which leaves", "length_ang": 1.428, "bond_order": 1.04, "charge": -1.04, "hydrogen_bonds_accepted": 0}, {"atoms": "B2–O1", "group": "OH", "length_ang": 1.381, "bond_order": 0.98, "charge": -0.75, "hydrogen_bonds_accepted": 0, "angle_from_the_leaving_atom": 118}, {"atoms": "B2–O3", "group": "OH", "length_ang": 1.379, "bond_order": 0.99, "charge": -0.75, "hydrogen_bonds_accepted": 0, "angle_from_the_leaving_atom": 124}], "highest_filled_eV": -9.938, "lowest_empty_eV": 0.649}, "etchant_with_its_waters": {"molecules": "OH⁻ + 3 H₂O", "highest_filled_eV": -9.85}}, "mechanism": "associative: the centre takes a new group, and the bond breaks afterwards", "lowest_path_found": [{"point": "the reactants' complex", "molecules": "BSiH₅NO₂⁻ + 4 H₂O", "free_energy_at_25_C_kJ_per_mol": {"ωB97M-V": 1.5, "PBE0-D3(BJ)": 1.9, "r²SCAN-D4": -3.4, "LC-ωPBE-D3(BJ)": 7.8, "CCSD(T)": 1.3, "ωB97M-V in C-PCM": -3.3}, "energy_without_thermal_terms_by_ωB97M-V_kJ_per_mol": -61.0, "centre": "B2", "centre's_charge": 0.8, "centre's_neighbours": [{"atoms": "B2–N4", "group": "NH(Si), which leaves", "length_ang": 1.455, "bond_order": 0.99, "charge": -1.02, "hydrogen_bonds_accepted": 0}, {"atoms": "B2–O1", "group": "O", "length_ang": 1.346, "bond_order": 1.17, "charge": -0.86, "hydrogen_bonds_accepted": 3, "angle_from_the_leaving_atom": 123}, {"atoms": "B2–O3", "group": "OH", "length_ang": 1.405, "bond_order": 0.94, "charge": -0.78, "hydrogen_bonds_accepted": 0, "angle_from_the_leaving_atom": 114}]}, {"point": "saddle 1", "what": "Between the two ends of its descents, B2–O7 forms and H21 moves from O7 to O9.", "unstable_mode_per_cm": "262i", "that_mode_mostly_changes": ["B2–O7"], "free_energy_at_25_C_kJ_per_mol": {"ωB97M-V": 58.0, "PBE0-D3(BJ)": 58.8, "r²SCAN-D4": 52.0, "LC-ωPBE-D3(BJ)": 60.8, "CCSD(T)": 64.5, "ωB97M-V in C-PCM": 56.1}, "energy_without_thermal_terms_by_ωB97M-V_kJ_per_mol": -3.5, "centre": "B2", "centre's_charge": 0.85, "centre's_neighbours": [{"atoms": "B2–N4", "group": "NH(Si), which leaves", "length_ang": 1.478, "bond_order": 0.91, "charge": -1.05, "hydrogen_bonds_accepted": 0}, {"atoms": "B2–O1", "group": "OH", "length_ang": 1.422, "bond_order": 0.89, "charge": -0.78, "hydrogen_bonds_accepted": 0, "angle_from_the_leaving_atom": 113}, {"atoms": "B2–O3", "group": "OH", "length_ang": 1.413, "bond_order": 0.92, "charge": -0.81, "hydrogen_bonds_accepted": 0, "angle_from_the_leaving_atom": 119}, {"atoms": "B2–O7", "group": "OH₂", "length_ang": 1.881, "bond_order": 0.34, "charge": -0.73, "hydrogen_bonds_accepted": 0, "angle_from_the_leaving_atom": 105}], "other_changing_bonds": [{"atoms": "O7–H21", "length_ang": 1.067, "bond_order": 0.59}, {"atoms": "O9–H21", "length_ang": 1.431, "bond_order": 0.27}]}, {"point": "intermediate 1", "what": "an adduct", "molecules": "BSiH₇NO₃⁻ + 3 H₂O", "free_energy_at_25_C_kJ_per_mol": {"ωB97M-V": 13.7, "PBE0-D3(BJ)": 17.9, "r²SCAN-D4": 14.9, "LC-ωPBE-D3(BJ)": 17.1, "CCSD(T)": 14.5, "ωB97M-V in C-PCM": 12.8}, "energy_without_thermal_terms_by_ωB97M-V_kJ_per_mol": -60.4, "centre": "B2", "centre's_charge": 0.83, "centre's_neighbours": [{"atoms": "B2–N4", "group": "NH(Si), which leaves", "length_ang": 1.544, "bond_order": 0.78, "charge": -1.04, "hydrogen_bonds_accepted": 1}, {"atoms": "B2–O1", "group": "OH", "length_ang": 1.498, "bond_order": 0.75, "charge": -0.78, "hydrogen_bonds_accepted": 1, "angle_from_the_leaving_atom": 107}, {"atoms": "B2–O3", "group": "OH", "length_ang": 1.485, "bond_order": 0.79, "charge": -0.83, "hydrogen_bonds_accepted": 0, "angle_from_the_leaving_atom": 115}, {"atoms": "B2–O7", "group": "OH", "length_ang": 1.482, "bond_order": 0.76, "charge": -0.78, "hydrogen_bonds_accepted": 1, "angle_from_the_leaving_atom": 107}]}, {"point": "saddle 2", "what": "Between the two ends of its descents, H18 moves from O8 to N4.", "unstable_mode_per_cm": "1019i", "that_mode_mostly_changes": ["O8–H18", "N4–H18"], "free_energy_at_25_C_kJ_per_mol": {"ωB97M-V": 34.9, "PBE0-D3(BJ)": 32.5, "r²SCAN-D4": 26.4, "LC-ωPBE-D3(BJ)": 33.8, "CCSD(T)": 37.9, "ωB97M-V in C-PCM": 35.9}, "energy_without_thermal_terms_by_ωB97M-V_kJ_per_mol": -31.1, "centre": "B2", "centre's_charge": 0.84, "centre's_neighbours": [{"atoms": "B2–N4", "group": "NH₂(Si), which leaves", "length_ang": 1.605, "bond_order": 0.65, "charge": -0.95, "hydrogen_bonds_accepted": 0}, {"atoms": "B2–O1", "group": "OH", "length_ang": 1.455, "bond_order": 0.82, "charge": -0.83, "hydrogen_bonds_accepted": 0, "angle_from_the_leaving_atom": 109}, {"atoms": "B2–O3", "group": "OH", "length_ang": 1.468, "bond_order": 0.81, "charge": -0.82, "hydrogen_bonds_accepted": 0, "angle_from_the_leaving_atom": 112}, {"atoms": "B2–O7", "group": "OH", "length_ang": 1.484, "bond_order": 0.78, "charge": -0.79, "hydrogen_bonds_accepted": 1, "angle_from_the_leaving_atom": 105}], "other_changing_bonds": [{"atoms": "N4–H18", "length_ang": 1.256, "bond_order": 0.46}, {"atoms": "O8–H18", "length_ang": 1.271, "bond_order": 0.38}]}, {"point": "intermediate 2", "what": "an adduct", "molecules": "BSiH₈NO₃ + OH⁻ + 2 H₂O", "free_energy_at_25_C_kJ_per_mol": {"ωB97M-V": 32.4, "PBE0-D3(BJ)": 32.0, "r²SCAN-D4": 27.2, "LC-ωPBE-D3(BJ)": 32.9, "CCSD(T)": 37.0, "ωB97M-V in C-PCM": 36.1}, "energy_without_thermal_terms_by_ωB97M-V_kJ_per_mol": -40.8, "centre": "B2", "centre's_charge": 0.86, "centre's_neighbours": [{"atoms": "B2–N4", "group": "NH₂(Si), which leaves", "length_ang": 1.716, "bond_order": 0.51, "charge": -0.89, "hydrogen_bonds_accepted": 0}, {"atoms": "B2–O1", "group": "OH", "length_ang": 1.452, "bond_order": 0.83, "charge": -0.81, "hydrogen_bonds_accepted": 0, "angle_from_the_leaving_atom": 106}, {"atoms": "B2–O3", "group": "OH", "length_ang": 1.433, "bond_order": 0.88, "charge": -0.84, "hydrogen_bonds_accepted": 0, "angle_from_the_leaving_atom": 107}, {"atoms": "B2–O6", "group": "OH", "length_ang": 1.449, "bond_order": 0.83, "charge": -0.84, "hydrogen_bonds_accepted": 0, "angle_from_the_leaving_atom": 106}]}, {"point": "saddle 3", "what": "Between the two ends of its descents, B2–N4 breaks.", "unstable_mode_per_cm": "257i", "that_mode_mostly_changes": ["B2–N4"], "free_energy_at_25_C_kJ_per_mol": {"ωB97M-V": 33.7, "PBE0-D3(BJ)": 34.2, "r²SCAN-D4": 27.1, "LC-ωPBE-D3(BJ)": 39.0, "CCSD(T)": 39.6, "ωB97M-V in C-PCM": 32.3}, "energy_without_thermal_terms_by_ωB97M-V_kJ_per_mol": -34.3, "centre": "B2", "centre's_charge": 0.89, "centre's_neighbours": [{"atoms": "B2–N4", "group": "NH₂(Si), which leaves", "length_ang": 2.056, "bond_order": 0.29, "charge": -0.94, "hydrogen_bonds_accepted": 0}, {"atoms": "B2–O1", "group": "OH", "length_ang": 1.4, "bond_order": 0.95, "charge": -0.83, "hydrogen_bonds_accepted": 0, "angle_from_the_leaving_atom": 100}, {"atoms": "B2–O3", "group": "OH", "length_ang": 1.418, "bond_order": 0.89, "charge": -0.79, "hydrogen_bonds_accepted": 0, "angle_from_the_leaving_atom": 101}, {"atoms": "B2–O6", "group": "OH", "length_ang": 1.407, "bond_order": 0.91, "charge": -0.8, "hydrogen_bonds_accepted": 0, "angle_from_the_leaving_atom": 101}]}, {"point": "the products' complex", "molecules": "BH₂O₃⁻ + SiH₅N + 3 H₂O", "free_energy_at_25_C_kJ_per_mol": {"ωB97M-V": -19.2, "PBE0-D3(BJ)": -19.7, "r²SCAN-D4": -22.9, "LC-ωPBE-D3(BJ)": -14.5, "CCSD(T)": -19.5, "ωB97M-V in C-PCM": -17.4}, "energy_without_thermal_terms_by_ωB97M-V_kJ_per_mol": -76.2, "centre": "B2", "centre's_charge": 0.89, "centre's_neighbours": [{"atoms": "B2–N4", "group": "NH₂(Si), which leaves", "length_ang": 3.627, "bond_order": 0, "charge": -1.02, "hydrogen_bonds_accepted": 1}, {"atoms": "B2–O1", "group": "OH", "length_ang": 1.39, "bond_order": 0.97, "charge": -0.79, "hydrogen_bonds_accepted": 0}, {"atoms": "B2–O3", "group": "OH", "length_ang": 1.408, "bond_order": 0.92, "charge": -0.78, "hydrogen_bonds_accepted": 0}, {"atoms": "B2–O6", "group": "O", "length_ang": 1.339, "bond_order": 1.17, "charge": -0.89, "hydrogen_bonds_accepted": 3}]}], "barrier": {"at_25_C_kJ_per_mol": {"ωB97M-V": 58.0, "PBE0-D3(BJ)": 58.8, "r²SCAN-D4": 55.4, "LC-ωPBE-D3(BJ)": 60.8, "CCSD(T)": 64.5, "ωB97M-V in C-PCM": 59.4}, "range_over_the_methods_kJ_per_mol": 9.1, "that_range_as_percent_of_ωB97M-V's_barrier": 16, "by_ωB97M-V_it_runs": "from the separate reactants to saddle 1", "its_parts_by_ωB97M-V_kJ_per_mol": {"energy_in_a_vacuum": -59.5, "the_continuum": 55.9, "zero_point_energy": 6.1, "thermal_enthalpy": -2.8, "minus_T_times_entropy": 58.3}, "the_same_rise_by_the_structures'_B3LYP-D4_kJ_per_mol": 62.2}, "rates": [{"celsius": 25, "barrier_by_ωB97M-V_kJ_per_mol": 58.0, "log10_of_the_rate_per_second_with_1_mol_per_L_of_etchant": {"ωB97M-V": 2.6, "PBE0-D3(BJ)": 2.5, "r²SCAN-D4": 3.1, "LC-ωPBE-D3(BJ)": 2.1, "CCSD(T)": 1.5, "ωB97M-V in C-PCM": 2.4}, "log10_of_the_dilute_rate_constant_from_the_separate_reactants_by_ωB97M-V_L_per_mol_s": 2.6}, {"celsius": 80, "barrier_by_ωB97M-V_kJ_per_mol": 68.6, "log10_of_the_rate_per_second_with_1_mol_per_L_of_etchant": {"ωB97M-V": 2.7, "PBE0-D3(BJ)": 2.6, "r²SCAN-D4": 3.6, "LC-ωPBE-D3(BJ)": 2.3, "CCSD(T)": 1.8, "ωB97M-V in C-PCM": 3.0}}], "net_reaction": {"about": "That bond's reaction with the neutral reagent, between separate molecules in the continuum with no explicit water, each at 1 mol/L but for water, which is pure. Against eight measured equilibria, ωB97M-V's net reactions are 28 kJ/mol (109%) too favourable for the four in which HF replaces a borate's OH, and 6 (47%) off on average for the rest.", "smiles": "O + OB(O)N[SiH3] >> N[SiH3] + OB(O)O", "free_energy_at_25_C_kJ_per_mol": {"ωB97M-V": -26.4, "PBE0-D3(BJ)": -25.3, "r²SCAN-D4": -28.5, "LC-ωPBE-D3(BJ)": -24.4, "CCSD(T)": -24.3, "ωB97M-V in C-PCM": -29.8}, "energy_without_thermal_terms_by_ωB97M-V_kJ_per_mol": -13.0}, "other_saddles_or_held_points": {"about": "These are the structures' own B3LYP-D4 energies, with no thermal terms, above the reactants' complex. None is on the paths above.", "list": [{"between": ["intermediate 1", "an adduct"], "is_a_saddle": true, "energy_kJ_per_mol": 71.5, "changing_bonds_ang": ["O–H 1.28", "O–H 1.16", "O–H 1.50", "O–H 1.04"]}, {"between": ["the reactants' complex", "an adduct"], "is_a_saddle": true, "energy_kJ_per_mol": 75.2, "changing_bonds_ang": ["B–O 1.94"]}]}, "starts_in_the_search": 8975, "series": ["B(OH)₂ bound to a bridge, in which what changes is the group that leaves", "B(OH)₂–NHSiH₃ with each etchant"], "structures_ang": {"the separate cluster": ["O 1.033 0.781 1.234", "B 0.851 0.664 -0.129", "O 1.711 1.351 -0.960", "N -0.219 -0.163 -0.589", "Si -1.334 -1.045 0.408", "H 1.776 1.355 1.473", "H 1.533 1.232 -1.905", "H -0.339 -0.240 -1.598", "H -2.102 -0.143 1.303", "H -0.638 -2.041 1.262", "H -2.271 -1.749 -0.499"], "the reactants' complex": ["O -0.764 -0.036 0.414", "B 0.160 0.162 -0.546", "O 1.482 -0.297 -0.433", "N -0.114 0.869 -1.788", "Si 0.998 1.171 -3.070", "O 1.768 -1.623 2.110", "O -0.767 -2.533 1.311", "O -3.180 0.903 0.025", "O 0.167 0.575 2.823", "H 1.375 -0.822 2.524", "H 1.639 -0.761 0.416", "H -1.066 1.211 -1.901", "H 1.539 -0.080 -3.667", "H 0.281 1.924 -4.131", "H 2.170 1.978 -2.634", "H 0.970 -2.149 1.881", "H -0.808 -1.603 0.930", "H -0.801 -3.122 0.543", "H -3.167 1.815 0.349", "H -2.240 0.563 0.172", "H -0.208 0.399 1.906", "H 0.567 1.455 2.767"], "saddle 1": ["O -1.503 1.031 -2.204", "B -0.993 0.930 -0.881", "O -1.662 1.698 0.099", "N 0.481 0.838 -0.833", "Si 1.500 0.217 -2.066", "O -0.516 1.173 2.583", "O -1.600 -0.785 -0.401", "O 2.001 -1.954 1.160", "O -0.473 -1.292 1.768", "H -2.467 1.115 -2.207", "H -1.247 1.612 0.986", "H 0.893 0.912 0.095", "H 1.504 1.071 -3.286", "H 2.889 0.154 -1.540", "H 1.116 -1.151 -2.523", "H 0.406 1.463 2.648", "H -1.270 -1.430 -1.045", "H -0.471 0.187 2.331", "H 1.053 -1.709 1.409", "H 2.454 -1.106 1.052", "H -1.146 -1.052 0.528", "H -0.948 -1.923 2.327"], "intermediate 1": ["O -1.416 1.167 -0.088", "B 0.017 1.223 0.342", "O 0.257 2.517 1.029", "N 0.282 -0.029 1.207", "Si 1.890 -0.456 1.665", "O 0.960 -1.121 -2.302", "O 0.962 1.169 -0.798", "O -0.637 -2.283 -0.244", "O -2.776 -0.793 -1.305", "H -1.693 2.032 -0.421", "H -0.353 2.620 1.772", "H -0.373 -0.079 1.990", "H 1.822 -1.428 2.790", "H 2.742 0.684 2.115", "H 2.612 -1.107 0.541", "H 0.987 -0.259 -1.818", "H 0.962 2.008 -1.279", "H 0.441 -1.685 -1.690", "H -0.312 -1.506 0.292", "H -1.466 -1.939 -0.644", "H -2.269 -0.035 -0.897", "H -2.639 -0.700 -2.259"], "saddle 2": ["O 0.970 0.718 1.572", "B -0.433 0.630 1.195", "O -1.186 0.607 2.455", "N -0.672 -0.707 0.339", "Si -0.053 -2.196 1.058", "O 2.586 0.623 -0.783", "O -0.893 1.727 0.307", "O 0.470 -0.477 -1.904", "O -1.214 1.565 -2.428", "H 1.552 0.734 0.785", "H -2.137 0.630 2.281", "H -1.672 -0.794 0.127", "H 1.405 -2.265 0.819", "H -0.322 -2.284 2.512", "H -0.708 -3.342 0.380", "H 2.691 1.497 -1.187", "H -0.831 2.572 0.773", "H -0.120 -0.608 -0.785", "H 1.829 0.190 -1.288", "H 0.555 -1.353 -2.306", "H -1.199 1.758 -1.462", "H -0.616 0.776 -2.458"], "intermediate 2": ["O 1.005 0.223 -2.796", "B 0.362 0.417 -1.508", "O 0.632 1.747 -1.046", "N 1.147 -0.656 -0.423", "Si 0.529 -2.334 -0.481", "O -1.020 -0.014 -1.548", "O -0.526 2.183 1.344", "O 0.922 0.311 2.328", "O -2.488 0.648 0.748", "H 0.622 -0.526 -3.271", "H 0.205 1.958 -0.173", "H 2.150 -0.613 -0.635", "H 1.521 -3.218 0.177", "H 0.367 -2.735 -1.893", "H -0.746 -2.379 0.260", "H -1.524 0.195 -0.732", "H -1.757 1.301 1.053", "H -0.658 3.027 1.797", "H 0.338 1.098 2.024", "H 0.329 -0.266 2.831", "H -2.472 -0.073 1.394", "H 1.061 -0.295 0.551"], "saddle 3": ["O 0.201 -1.905 -0.668", "B -0.603 -0.942 -1.288", "O -0.703 -1.033 -2.700", "N 0.589 0.722 -1.088", "Si -0.334 2.215 -1.154", "O -1.804 -0.486 -0.713", "O 0.499 -1.518 1.919", "O 2.063 0.511 1.582", "O -1.776 -0.361 2.047", "H 0.295 -1.805 0.330", "H 0.072 -1.471 -3.077", "H 1.270 0.623 -1.846", "H -1.257 2.168 -2.309", "H -1.080 2.348 0.116", "H 0.544 3.406 -1.311", "H -1.791 -0.440 0.270", "H 1.511 -0.326 1.767", "H 0.708 -2.237 2.531", "H 2.953 0.190 1.377", "H 1.115 0.627 -0.205", "H -1.606 0.550 2.330", "H -0.864 -0.834 2.088"], "the products' complex": ["O 0.514 -0.378 -1.964", "B -0.664 0.312 -1.701", "O -1.507 0.363 -2.826", "N 2.306 -0.517 0.211", "Si 2.262 -2.052 1.019", "O -0.990 0.866 -0.526", "O -1.880 -0.930 1.274", "O 0.639 1.751 1.347", "O -3.277 2.185 -0.437", "H 1.121 -0.430 -1.182", "H -2.318 0.852 -2.627", "H 1.912 0.283 0.723", "H 2.720 -3.094 0.068", "H 0.857 -2.315 1.417", "H 3.107 -2.145 2.243", "H 3.205 -0.242 -0.189", "H -1.118 -1.483 1.503", "H -1.526 -0.287 0.601", "H 0.036 1.433 0.607", "H 0.951 2.621 1.061", "H -2.411 1.673 -0.465", "H -3.938 1.535 -0.158"]}, "run_times": ["search by a learned potential (OrbMol-v2) plus a model of solvation, 3 runs (11 to 22 atoms): 104 to 1,414 s each on 16 vCPUs (AMD EPYC).", "convergence of saddles, with the descents to their ends, by B3LYP-D4 in C-PCM water, in PySCF, 5 runs (22 atoms): 307 to 406 s each on 8 vCPUs (AMD EPYC, Intel Xeon).", "relaxation of the lowest candidates by B3LYP-D4 in C-PCM water, in PySCF, 4 runs (22 atoms): 242 to 287 s each on 8 vCPUs (AMD EPYC, Intel Xeon).", "vibrations by B3LYP-D4 in C-PCM water, in PySCF, 7 runs (22 atoms): 340 to 690 s each on 16 vCPUs (AMD EPYC, Intel Xeon).", "def2-TZVPD single points in PySCF, in four functionals in SMD water, and in ωB97M-V also in C-PCM and a vacuum, 14 runs (3 to 22 atoms): 18 to 597 s each on 4 vCPUs (AMD EPYC, Intel Xeon).", "relaxation of the lowest candidates by B3LYP-D4 in C-PCM water, in PySCF, 5 runs (3 to 11 atoms): 17 to 108 s each on 4 vCPUs (AMD EPYC).", "vibrations by B3LYP-D4 in C-PCM water, in PySCF, 5 runs (3 to 11 atoms): 7 to 175 s each on 4 vCPUs (AMD EPYC).", "search by a learned potential (OrbMol-v2) plus a model of solvation, 3 runs (3 to 7 atoms): 10 to 184 s each on 4 vCPUs (AMD EPYC)."]}